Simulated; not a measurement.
{"formula": "ScVTe2O8", "space_group": "P2_1/c", "property": "refractive index and optical absorption", "method": {"name": "r²SCAN+rVV10 by independent particles, moved to HSE06's gap, without excitons, local fields, phonons or spin–orbit coupling", "program": "dft", "known_error": "In our tests on 54 crystals with direct gaps over 1.2 eV, it missed the refractive index measured below the gap by 3% on average, while Abbe numbers were about a quarter too high, and absorption near the edge was often only half the measured."}, "notes": ["Local fields would lower the index and the absorption most for light polarised perpendicular to its layers. In our tests on four layered semiconductors, that index less the one within the layers was 0.2 to 0.6 too high, so a large birefringence may be half the real one, and a small one many times too small or of the wrong sign. If p, d or f levels of Te form a band edge, spin–orbit coupling mixes them, which can brighten a weak or forbidden transition, though not one that parity forbids, and can shrink the spread between polarisations.", "The onsets share the error of HSE06's gap. In our tests on 25 oxides of early transition metals to which it gave 2 to 4 eV, HSE06 missed the measured gap, mostly an edge of absorption, by 0.4 eV on average, and was usually too wide.", "Coordinates of k are in the reciprocal axes of the conventional cell.", "The remaining notes are on the crystal's structure and ground state.", "In our tests on thirteen oxides of pentavalent V, the gap in r²SCAN was from 13% narrower than the measured one to 30% wider, and more often wider."], "values": {"refractive_index_at_long_wavelengths": 2.13, "electronic_permittivity": 4.54, "refractive_index_at_589_nm": 2.2, "refractive_index_at_589_nm_by_polarisation": {"along b": 2.15, "at 41° from c": 2.17, "at 19° from a": 2.28}, "birefringence_at_long_wavelengths": 0.115, "birefringence_at_589_nm": 0.129, "abbe_number": 23, "onset_of_direct_absorption_at_1_per_μm_eV": 4.01, "onset_above_band_gap_eV": 0.02, "onset_of_direct_absorption_at_10_per_μm_eV": 4.54, "direct_absorption_at_589_nm_per_μm": 0, "efficiency_of_an_ideal_solar_cell_0.5_μm_thick_by_direct_absorption_percent": 0.0}, "structure": {"cell": {"a": 7.786, "b": 5.072, "c": 17.851, "beta": 112.03}, "sites": [["Sc", "4e", 0.0205, 0.2278, 0.1745], ["V", "4e", 0.2891, 0.2091, 0.4273], ["Te", "4e", 0.2059, 0.6551, 0.0663], ["Te", "4e", 0.3505, 0.7389, 0.2798], ["O", "4e", 0.0309, 0.0986, 0.5708], ["O", "4e", 0.1043, 0.0877, 0.904], ["O", "4e", 0.1152, 0.5641, 0.2521], ["O", "4e", 0.2426, 0.5656, 0.8614], ["O", "4e", 0.2621, 0.0359, 0.2156], ["O", "4e", 0.3424, 0.0926, 0.5295], ["O", "4e", 0.3633, 0.5705, 0.1763], ["O", "4e", 0.46, 0.1262, 0.919]], "relaxed_in": "r²SCAN+rVV10", "starting_structure": "a calculated one from the Materials Project"}, "ground_state": {"method": "r²SCAN+rVV10", "program": "dft", "energy_above_hull_meV_per_atom": 0, "magnetic_order": "none"}, "notes_on_the_results": {"notes": ["Every transition is moved up by 0.98 eV, which makes the least direct gap 4.00 eV, as in HSE06. That is also its band gap.", "The transition across r²SCAN+rVV10's least direct gap, at a point near k = (0.5, 0, −0.18), is forbidden or nearly so: its Kane energy 2|p|²/m is under 0.01 eV. The first transition at that point whose mean Kane energy is 1 eV or more lies 1.22 eV higher.", "Some polarisation reaches 1 per μm at 4.00 eV, and at 4.28 eV all of them do, a spread of 0.28 eV. The first polarisation lies at 19° from a and the last along b, 90° apart.", "Up to 11 eV, the mean ε₂, smoothed, has peaks of 4.3 at 5.4 eV and 7.1 at 7.6 eV."]}, "run_times": {"this_property": ["HSE06 single point with band energies (48 atoms, 8 k-points, bands at 7 k-points): 99 s on 16 vCPUs (AMD EPYC).", "r²SCAN+rVV10 single point with independent-particle optics, 2 runs (48 atoms, 30 k-points): 57 s (1 k-point for the optics, 114 empty bands) and 32 min (181 empty bands) on 16 vCPUs (AMD EPYC).", "Together these used 9.1 vCPU-hours."]}}